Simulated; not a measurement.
{"formula": "Fr2NiPo2", "space_group": "Immm", "property": "electric field gradients and quadrupole couplings", "method": {"name": "r²SCAN+rVV10", "program": "our DFT code", "known_error": "In our tests on 74 crystals, 83 quadrupole couplings of various elements lay typically 10% from the measured ones, and within 25% four times in five, though small ones can be far off."}, "notes": ["The gradients are for atoms at rest. Vzz is the tensor's principal value of largest size. A coupling is the size of eQVzz/h, for the isotope's tabulated quadrupole moment Q (Stone, IAEA, INDC(NDS)-0833, 2021).", "Spin–orbit coupling is left out, which can move the gradients at and beside Po. In our tests it moved some heavy elements' by next to nothing, and Bi's in Bi₂Se₃ by over half.", "The gradient at Ni is less sure than the known error says. In our repeats of gradients over 0.3 × 10²¹ V/m² that passed our other checks, our DFT code's and VASP's sizes differed by over a quarter at 17 of 48 sites of Ni and 12 of 44 of Ir, against 4% of all others.", "We haven't compared a gradient at Fr and Po with measurement, so the known error doesn't cover it.", "The remaining notes are on the crystal's structure and ground state.", "Nearly all the compounds of Fr and Po from which the hull is built are copies of like elements' compounds, so a missing competing phase is likelier than usual.", "The ground state's two gaps alone don't show whether spin–orbit coupling has inverted the bands.", "Without spin–orbit coupling, the gap in r²SCAN+rVV10 of a compound of Pb, Bi or Po can be far wider than the real one, as it is in PbTe and Bi₂Te₃.", "With spin–orbit coupling a gap in r²SCAN+rVV10 is usually too narrow, unless the bands are inverted, so it needn't be nearer the real one than the gap without."], "values": {"sites": {"Fr": {"Vzz_1e21_V_per_m2": 20.7, "asymmetry": 0.51}, "Ni": {"Vzz_1e21_V_per_m2": -12.7, "asymmetry": 0.02, "Vzz_axis": "along c", "isotope": "61Ni", "quadrupole_coupling_size_MHz": 49.6, "highest_NQR_line_MHz": 24.8}, "Po": {"Vzz_1e21_V_per_m2": -54.1, "asymmetry": 0.09}}}, "structure": {"cell": {"a": 4.008, "b": 8.609, "c": 11.66}, "sites": [["Fr", "4i", 0, 0, 0.3026], ["Ni", "2b", 0, 0.5, 0.5], ["Po", "4g", 0, 0.2, 0]], "relaxed_in": "r²SCAN+rVV10", "starting_structure": "a guess, made by putting other elements into a structure that learned potentials had estimated from like compounds, and scaling its cell"}, "ground_state": {"method": "r²SCAN+rVV10", "program": "our DFT code", "energy_above_hull_meV_per_atom": 139, "magnetic_order": "none"}, "notes_on_the_results": {"notes": ["By Löwdin's projections, Ni's d orbitals hold 8.97 electrons, and dxy + dx²−y² − (dxz + dyz)/2 − dz² is −0.64, with z along the axis of Vzz. These counts move charge from anions to cations, so they compare only between sites with like neighbours, and to about 0.03 electron. A positive imbalance makes Vzz more positive, but uneven p orbitals, which aren't counted, often outweigh it."]}, "run_times": {"this_property": ["Our DFT code, r²SCAN+rVV10 single point with electric field gradients (5 atoms, 288 k-points): 36 s on 4 vCPUs (Intel Xeon).", "Our DFT code, r²SCAN+rVV10 single point (5 atoms, 288 k-points): 46 s on 4 vCPUs (Intel Xeon).", "Together these used 5.5 vCPU-minutes."]}}